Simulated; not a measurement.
{"material": "amorphous SiO₂/largely crystalline HfO₂ with an oxide layer of 75% Na and 25% Ga", "family": "dipole layers between amorphous silica and largely crystalline hafnia", "design": {"dopant": "Ga", "codopant": "Na", "share": 75}, "added_cations_1e14_per_cm2": {"Ga": 1.81, "Na": 5.44}, "method": "Learned potentials made this structure. NEP89 quenched the two films, and PET-MAD relaxed them, and then, with every mass set to 25 u, melted the middle of the stack at 5000 K, held it at 3200 K for 4.5 ps, cooled it to 1400 K in 9 ps and then to 100 K, and relaxed it. r²SCAN at 500 eV (PAW, Γ point, dipole correction) then relaxed it for up to 12 steps, towards 0.12 eV/Å. Atoms tagged 0 stayed where the potentials put them, and those tagged 2 moved as one body. The undoped stacks' and crystalline oxides' values were calculated beforehand in the DFT code, with the same PAW files. A threshold shift is the vacuum step of a blank, which is the same stack with a layer of HfO₂, less this stack's.", "check_against_measurements": "This method missed its check: for six elements, differences between mean shifts were 0.32 V off, where 0.25 was allowed and predicting no change gives 0.44. That supports a large change's direction, and not its size. The other quantities are unchecked. No measured shift was compared for Ga. No measured shift was compared for Na.", "limits": "There is no silicon channel, gate metal or fixed charge, and the layer was put at the interface by hand. The potentials have no explicit long-range electrostatics. PET-MAD's energies favour large dipoles more than r²SCAN's do, so it probably exaggerates differences between layers. The slab's free faces can set its gap. The melt's height is fixed by an assumed volume for each oxide, which the added thickness mostly repeats.", "note": "This is one small glass. Its step scatters from glass to glass by 0.6 to 1.2 V, depending on the layer, so only the mean of many is a prediction. A state's shares are as the DFT code divides it among the atoms, and another division would give other shares.", "zero_of_the_shifts": "The blank only adds HfO₂ to HfO₂, which should shift nothing, yet its vacuum step lies 0.26 ± 0.05 V from that of the stack with no layer, for an unknown cause. So the zero of these shifts is unsure by about that much, and those from the blank were mostly more negative than the measured ones.", "threshold_shift_of_all_cells_V": {"mean": -1.174, "standard_error": 0.081, "cells": 125, "mean_from_the_stack_with_no_layer": -0.91}, "r2SCAN": {"vacuum_step_hafnia_less_silica_eV": 0.536, "slab_gap_eV": 3.825, "highest_filled_state_shares": {"Si": 0.0, "O": 0.95, "Hf": 0.05, "Ga": 0.0, "Na": 0.0}, "lowest_empty_state_shares": {"Si": 0.21, "O": 0.67, "Hf": 0.02, "Ga": 0.02, "Na": 0.07}, "threshold_shift_V": -2.152, "largest_force_left_eV_per_angstrom": 0.043, "dopants": {"Ga": {"effective_coordination_number": 4.35, "oxygen_bond_angstrom": 1.891, "share_of_its_oxygens_on_Si": 0.11, "share_of_its_oxygens_on_Hf": 0.89}, "Na": {"effective_coordination_number": 4.32, "oxygen_bond_angstrom": 2.369, "share_of_its_oxygens_on_Si": 0.57, "share_of_its_oxygens_on_Hf": 0.52}}, "Si_O_Si_bridges": 45, "oxygens_on_one_Si": 6, "O_O_bonds": 0}, "structure_from_the_learned_potentials": {"cell_angstrom": [10.5, 10.5, 28.0], "elements": "Si O Si O O O O O O Si O O O O Si Si O Si O Si O O O O Si O Si Si O O Si O O Si Si Si O O O Si O Si O O O Si Si Si Si O O O O O O O O O O O Si Si O O Si O O Si O O O O Hf O O O O O O O O O O O Hf Hf Hf O Hf O O O O O Hf Hf O O Hf O Hf O O O Hf O O O O Hf Hf O O Hf O O O O Hf Hf O O Hf Hf O O Hf O O Hf O O O Hf Hf O O O Hf O Hf O Hf O Ga Na O Na O O O Na O Na Ga Na O Na", "tags": "11101010110010101110000110000110000010011010110111100110111000100001110011112122211211121222111221212222121122212221211121121112211112211221222211111111111111", "positions_angstrom": [[5.178, 9.445, 11.666], [10.255, 0.688, 10.221], [2.373, 8.914, 12.816], [9.895, 1.526, 6.202], [5.983, 2.588, 12.243], [2.95, 8.216, 5.479], [3.967, 8.796, 12.545], [3.954, 6.67, 8.904], [8.506, 1.825, 11.793], [8.944, 0.422, 11.148], [7.539, 0.433, 5.433], [5.524, 9.154, 5.404], [1.527, 7.803, 11.901], [8.316, 4.594, 7.845], [7.656, 10.12, 13.631], [4.426, 3.384, 8.727], [3.435, 2.072, 12.592], [7.203, 4.465, 9.062], [1.684, 2.097, 10.747], [0.412, 2.685, 6.744], [1.203, 8.597, 7.391], [1.874, 0.763, 8.369], [1.94, 2.366, 6.328], [7.404, 3.139, 9.976], [7.602, 5.942, 11.819], [10.326, 4.081, 6.18], [7.068, 9.426, 5.875], [8.041, 10.284, 8.474], [0.317, 2.795, 8.373], [5.27, 8.604, 10.252], [1.865, 1.559, 12.33], [9.375, 7.399, 7.425], [2.1, 6.208, 6.974], [9.219, 7.242, 5.807], [4.06, 9.236, 6.134], [2.875, 1.327, 7.179], [0.963, 2.103, 13.483], [3.12, 4.274, 8.399], [8.546, 5.795, 5.482], [7.442, 3.001, 11.596], [6.417, 9.546, 12.703], [1.636, 7.568, 6.201], [7.351, 5.704, 10.087], [5.764, 4.244, 8.374], [0.042, 8.127, 9.738], [4.647, 1.986, 11.535], [8.265, 1.59, 6.31], [4.135, 8.256, 9.15], [1.507, 7.7, 10.307], [4.414, 2.96, 10.273], [7.852, 10.271, 10.083], [0.289, 7.352, 5.274], [3.415, 0.221, 6.135], [2.669, 8.768, 16.894], [2.682, 8.674, 9.781], [9.588, 9.929, 8.138], [7.907, 4.341, 12.302], [4.849, 0.445, 11.121], [8.95, 10.025, 12.532], [7.849, 1.303, 7.889], [10.303, 8.498, 8.188], [2.657, 5.803, 8.448], [1.595, 6.17, 9.657], [7.112, 9.356, 7.507], [8.732, 4.411, 6.301], [4.313, 8.902, 7.685], [8.168, 8.371, 5.273], [0.885, 1.591, 9.426], [1.888, 10.392, 12.377], [8.99, 6.688, 11.868], [4.19, 2.051, 7.825], [7.878, 3.098, 5.808], [4.365, 10.03, 17.287], [7.368, 1.128, 14.196], [2.559, 3.748, 17.024], [0.89, 3.18, 18.937], [0.827, 4.251, 22.726], [4.541, 3.209, 18.459], [4.329, 4.252, 22.726], [0.828, 9.501, 22.727], [9.58, 1.842, 20.717], [4.423, 0.727, 18.963], [5.98, 8.726, 16.932], [7.828, 9.5, 22.726], [7.956, 9.722, 17.104], [4.601, 4.576, 16.807], [6.006, 7.31, 18.531], [4.33, 9.5, 22.726], [2.586, 7.3, 18.604], [6.079, 9.817, 20.907], [6.077, 1.844, 20.717], [9.58, 9.817, 20.906], [7.825, 8.42, 18.638], [1.742, 6.38, 16.85], [0.726, 4.609, 17.474], [2.578, 8.35, 22.297], [4.325, 7.06, 22.664], [6.284, 5.828, 17.101], [9.58, 3.1, 22.299], [9.631, 0.571, 16.981], [4.329, 5.685, 21.196], [7.831, 4.251, 22.727], [7.831, 7.058, 22.667], [4.33, 1.81, 22.673], [9.57, 7.245, 18.575], [2.578, 4.569, 20.908], [4.286, 8.486, 18.8], [4.453, 0.51, 15.429], [9.58, 4.564, 20.904], [6.079, 3.1, 22.3], [9.58, 8.349, 22.298], [2.436, 0.81, 17.194], [0.829, 7.058, 22.67], [4.33, 0.438, 21.201], [2.573, 7.096, 20.713], [4.213, 5.941, 18.805], [0.83, 1.81, 22.672], [6.48, 3.313, 16.782], [5.849, 1.866, 15.329], [0.829, 9.901, 17.508], [2.581, 1.848, 20.718], [7.904, 0.666, 19.005], [9.642, 2.011, 18.514], [2.579, 3.102, 22.301], [0.889, 8.458, 18.899], [0.814, 5.901, 19.104], [2.704, 2.251, 18.575], [6.08, 4.568, 20.908], [6.08, 7.093, 20.715], [6.301, 2.088, 18.602], [9.93, 3.201, 16.849], [0.709, 0.627, 19.087], [7.976, 3.266, 18.805], [7.83, 0.435, 21.199], [0.828, 5.687, 21.197], [9.743, 8.592, 17.0], [7.937, 9.224, 14.937], [7.829, 1.808, 22.669], [0.83, 0.437, 21.2], [4.611, 3.435, 15.11], [7.831, 5.684, 21.197], [9.582, 7.093, 20.715], [6.079, 8.35, 22.296], [2.58, 9.821, 20.909], [2.698, 7.329, 15.587], [2.627, 2.132, 15.15], [6.373, 0.769, 17.022], [9.725, 5.819, 9.898], [7.78, 6.002, 19.15], [4.127, 6.23, 15.463], [1.959, 8.393, 14.282], [9.881, 7.922, 13.403], [9.387, 5.709, 17.218], [4.825, 5.028, 13.472], [7.794, 4.766, 17.67], [9.674, 2.113, 14.807], [6.326, 6.423, 12.621], [6.115, 7.546, 14.714]]}, "structure_after_r2SCAN": {"cell_angstrom": [10.5, 10.5, 28.0], "elements": "Si O Si O O O O O O Si O O O O Si Si O Si O Si O O O O Si O Si Si O O Si O O Si Si Si O O O Si O Si O O O Si Si Si Si O O O O O O O O O O O Si Si O O Si O O Si O O O O Hf O O O O O O O O O O O Hf Hf Hf O Hf O O O O O Hf Hf O O Hf O Hf O O O Hf O O O O Hf Hf O O Hf O O O O Hf Hf O O Hf Hf O O Hf O O Hf O O O Hf Hf O O O Hf O Hf O Hf O Ga Na O Na O O O Na O Na Ga Na O Na", "tags": "11101010110010101110000110000110000010011010110111100110111000100001110011112122211211121222111221212222121122212221211121121112211112211221222211111111111111", "positions_angstrom": [[5.239, 9.438, 11.594], [10.344, 0.654, 10.161], [2.392, 8.991, 12.688], [9.895, 1.526, 6.202], [6.088, 2.461, 12.22], [2.95, 8.216, 5.479], [3.994, 8.848, 12.459], [3.954, 6.67, 8.904], [8.672, 1.879, 11.684], [9.035, 0.435, 11.078], [7.539, 0.433, 5.433], [5.524, 9.154, 5.404], [1.588, 7.789, 11.857], [8.316, 4.594, 7.845], [7.798, 10.05, 13.461], [4.426, 3.384, 8.727], [3.5, 2.04, 12.504], [7.208, 4.47, 9.058], [1.723, 2.194, 10.669], [0.412, 2.685, 6.744], [1.203, 8.597, 7.391], [1.874, 0.763, 8.369], [1.94, 2.366, 6.328], [7.402, 3.137, 9.952], [7.634, 5.956, 11.791], [10.326, 4.081, 6.18], [7.068, 9.426, 5.875], [8.041, 10.284, 8.474], [0.317, 2.795, 8.373], [5.313, 8.577, 10.194], [1.925, 1.59, 12.216], [9.375, 7.399, 7.425], [2.1, 6.208, 6.974], [9.219, 7.242, 5.807], [4.06, 9.236, 6.134], [2.875, 1.327, 7.179], [1.041, 2.146, 13.364], [3.12, 4.274, 8.399], [8.546, 5.795, 5.482], [7.518, 2.979, 11.562], [6.518, 9.537, 12.558], [1.636, 7.568, 6.201], [7.418, 5.71, 10.059], [5.764, 4.244, 8.374], [0.041, 8.12, 9.731], [4.728, 1.943, 11.481], [8.265, 1.59, 6.31], [4.142, 8.251, 9.14], [1.513, 7.705, 10.274], [4.484, 2.978, 10.271], [7.874, 10.316, 10.07], [0.289, 7.352, 5.274], [3.415, 0.221, 6.135], [2.944, 8.82, 16.563], [2.683, 8.679, 9.736], [9.588, 9.929, 8.138], [7.898, 4.342, 12.272], [4.906, 0.425, 10.996], [9.087, 9.985, 12.387], [7.849, 1.303, 7.889], [10.303, 8.498, 8.188], [2.657, 5.803, 8.448], [1.591, 6.166, 9.642], [7.112, 9.356, 7.507], [8.732, 4.411, 6.301], [4.313, 8.902, 7.685], [8.168, 8.371, 5.273], [0.915, 1.614, 9.402], [1.911, 10.433, 12.152], [9.031, 6.678, 11.92], [4.19, 2.051, 7.825], [7.878, 3.098, 5.808], [4.622, 10.085, 16.94], [7.604, 1.071, 13.99], [2.804, 3.82, 16.667], [1.127, 3.224, 18.554], [1.085, 4.276, 22.32], [4.791, 3.247, 18.068], [4.587, 4.276, 22.32], [1.086, 9.525, 22.321], [9.838, 1.866, 20.311], [4.655, 0.779, 18.593], [6.227, 8.794, 16.614], [8.087, 9.524, 22.32], [8.189, 9.785, 16.824], [4.843, 4.645, 16.46], [6.26, 7.354, 18.158], [4.588, 9.524, 22.32], [2.836, 7.35, 18.234], [6.337, 9.842, 20.501], [6.335, 1.868, 20.311], [9.838, 9.841, 20.5], [8.085, 8.447, 18.294], [1.907, 6.454, 16.48], [0.97, 4.647, 17.089], [2.836, 8.374, 21.891], [4.583, 7.084, 22.258], [6.538, 5.919, 16.672], [9.838, 3.125, 21.893], [9.877, 0.617, 16.584], [4.587, 5.709, 20.79], [8.089, 4.275, 22.321], [8.089, 7.083, 22.261], [4.588, 1.834, 22.268], [9.834, 7.274, 18.174], [2.836, 4.593, 20.502], [4.534, 8.528, 18.454], [4.685, 0.544, 15.041], [9.838, 4.589, 20.498], [6.337, 3.124, 21.894], [9.838, 8.373, 21.892], [2.684, 0.869, 16.806], [1.087, 7.083, 22.265], [4.588, 0.462, 20.795], [2.831, 7.12, 20.307], [4.464, 5.972, 18.372], [1.088, 1.834, 22.266], [6.722, 3.397, 16.396], [6.036, 1.927, 14.968], [1.081, 9.943, 17.113], [2.839, 1.872, 20.313], [8.155, 0.693, 18.593], [9.896, 2.056, 18.124], [2.837, 3.126, 21.895], [1.139, 8.502, 18.502], [1.056, 5.935, 18.71], [2.939, 2.292, 18.199], [6.338, 4.592, 20.503], [6.338, 7.117, 20.309], [6.546, 2.159, 18.229], [10.164, 3.253, 16.478], [0.971, 0.67, 18.679], [8.23, 3.307, 18.406], [8.088, 0.459, 20.793], [1.086, 5.711, 20.791], [9.977, 8.641, 16.628], [8.123, 9.116, 14.704], [8.087, 1.833, 22.263], [1.088, 0.462, 20.794], [4.796, 3.502, 14.764], [8.089, 5.708, 20.791], [9.84, 7.117, 20.309], [6.337, 8.374, 21.891], [2.838, 9.845, 20.504], [2.879, 7.408, 15.273], [2.819, 2.224, 14.889], [6.558, 0.841, 16.667], [9.78, 5.782, 9.99], [8.029, 6.02, 18.734], [4.287, 6.298, 15.131], [1.952, 8.558, 14.165], [9.927, 7.816, 13.645], [9.629, 5.764, 16.787], [4.728, 5.131, 13.194], [8.044, 4.808, 17.242], [9.764, 2.063, 14.618], [6.318, 6.464, 12.487], [6.369, 7.386, 14.646]]}, "run_times": ["melt and quench of 2 cells with the learned potential PET-MAD, 64 runs (158 atoms): 2,685 to 6,241 s each on 4 vCPUs (AMD EPYC, Intel Xeon).", "r²SCAN relaxation, 125 runs (158 atoms): 138 to 780 s each on 16 vCPUs (AMD EPYC, Intel Xeon).", "HSE06 single point, 4 runs (158 atoms): 514 to 1,085 s each on 16 vCPUs (AMD EPYC, Intel Xeon)."]}